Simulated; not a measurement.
{"formula": "Ra2Pu2O7", "space_group": "Imma", "property": "magnetic ground state among collinear orders", "method": {"name": "r²SCAN+U (U = 1 eV on Pu)", "program": "dft", "known_error": "Our tests don't give its error for the magnetic order of a compound of Np or Pu, and it can choose the wrong order, or give one to a crystal that really has none."}, "notes": ["The moments are spins alone, and a site's is that within a sphere whose radius is about 0.4 of its atom's shortest bond.", "A label such as Pu1 counts that element's sites, in the structure's order.", "The values with spin–orbit coupling rest on a further run, with no atom moved and the spins started along c. All the others leave it out. A small change in an actinide's spin doesn't show that the coupling matters little.", "Nearly all the compounds of Ra from which the hull is built are copies of like elements' compounds, so a missing competing phase is likelier than usual.", "The moments on plutonium are the spins alone, without the orbital moment, which opposes the spin and is usually as large or larger. The real moments on plutonium, and their order, may be quite different, or they may vanish."], "caution": "Some of these results are doubtful; see the notes after them.", "structure": {"cell": {"a": 8.241, "b": 11.352, "c": 8.299}, "sites": [["Ra", "4a", 0, 0, 0], ["Ra", "4c", 0.25, 0.25, 0.25], ["Pu", "4b", 0, 0, 0.5], ["Pu", "4d", 0.25, 0.25, 0.75], ["O", "4e", 0, 0.25, 0.8416], ["O", "8h", 0, 0.0916, 0.2918], ["O", "16j", 0.2026, 0.1194, 0.5707]], "relaxed_in": "r²SCAN+U (U = 1 eV on Pu)", "starting_structure": "a guess, made by putting other elements into another crystal's structure, with its cell estimated from like compounds, by learned potentials and a fit to DFT's volumes"}, "values": {"magnetic_order": "ferromagnetic", "kind_of_order_is_decided_in_this_method": true, "net_moment_μB_per_formula_unit": 6.0, "magnetisation_T": 0.36, "site_moments_μB": {"Pu1": 2.7, "Pu2": 2.81, "O1": -0.07, "O2": -0.08, "O3": -0.06}, "with_spin_orbit": {"sizes_of_spin_moments_μB": {"Pu": {"from": 2.51, "to": 2.64}}, "net_spin_moment_μB_per_formula_unit": 5.69}, "without_it_on_the_same_k_points": {"sizes_of_spin_moments_μB": {"Pu": {"from": 2.7, "to": 2.81}}, "net_spin_moment_μB_per_formula_unit": 6.0}, "list_of_orders": [{"order": "parallel spins", "energy_meV_per_magnetic_atom": 0}, {"order": "spins opposed in 1/4 of the Pu1–Pu2 pairs at 4.07 Å, none of the Pu2–Pu2 pairs at 4.12 Å and half of the Pu1–Pu1 pairs at 5.85 Å", "energy_meV_per_magnetic_atom": 3.4}, {"order": "spins opposed in 1/4 of the Pu1–Pu2 pairs at 4.07 Å, half of the Pu2–Pu2 pairs at 4.12 Å and half of the Pu1–Pu1 pairs at 5.85 Å", "energy_meV_per_magnetic_atom": 4.9}, {"order": "spins opposed in all of the Pu1–Pu2 pairs at 4.07 Å, none of the Pu2–Pu2 pairs at 4.12 Å and none of the Pu1–Pu1 pairs at 5.85 Å", "energy_meV_per_magnetic_atom": 11.0}]}, "ground_state": {"method": "r²SCAN+U", "program": "dft", "energy_above_hull_meV_per_atom": 5}, "notes_on_the_results": {"notes": ["By their coarse meshes of k-points, the list's energies can be several meV off.", "This is the lowest state found from 13 collinear starts. The list's distances and energies, per Pu, are from rougher runs with fewer k-points, on the structure relaxed from parallel spins. With the full k-points, and relaxed only where that promised a gain, the best other state lies 3.3 meV per Pu higher. The list leaves out further states, from +5.0 up.", "The electrons with a U may settle in several states, and this is the lowest that a search found in this cell. A run that starts from free atoms' orbitals, with high parallel spins, ends instead in another insulating state. Before DFT's relaxation, which may have begun from a structure that a learned potential had relaxed, that lies 21 meV per atom above the lowest state that a search of the orbitals finds."]}}